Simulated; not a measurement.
{"formula": "KGdNb6Cl18", "space_group": "R3", "property": "orbital make-up of the electronic states", "method": {"name": "r²SCAN+rVV10, with Löwdin's projections of the states", "program": "our DFT code", "known_error": "In our tests on 61 crystals, our DFT code and VASP agreed within 0.05 eV on a centre and 1 point on a share nine times in ten, but another choice of orbitals often changes a share by 10 to 60% of itself, and typically moves a centre by 0.1 eV, or by 0.3 for an early metal's d and 0.7 for a metal's p."}, "notes": ["Our DFT code projects the states on free atoms' orbitals, made orthogonal by Löwdin's method, and our own script averages over energy, so counts and shares are approximate.", "A shell's centre is the mean energy of the middle 80% of its filled states, over all its element's atoms, and its marks are the means around their 10% and 90% points. Its count includes its share of the bonds, so a formally empty shell has one too.", "r²SCAN puts Gd's filled 4f states about 3 eV too high, and its empty ones too low.", "Energies are from the valence-band top, and states are counted down to −12 eV, or −17 for K 3p, Gd 5d, Nb 4d and Cl 3p. A shell may have gaps between its marks, so its centre is a mean and needn't be a level. Weight in a distant band can pull a mark far out, and the centre too.", "The shares of the highest filled and the lowest empty state are means over any states that are degenerate with them. Those within 0.3 eV can differ, since a flatter band nearby can outweigh that state.", "The rest of the states lies in shells that aren't named, such as most elements' outer s, or in no orbital, as between the atoms. Most metals' empty p shells aren't projected on, so their neighbours' counts and shares take in part of that weight.", "The d shell of Gd is wide enough to take in part of the neighbours' states, so its weight in the filled states can be too high.", "These states are calculated without spin–orbit coupling, which would split Gd 4f.", "The remaining notes are on the crystal's structure and ground state.", "The gap of a halide in r²SCAN+rVV10 is typically 25 to 35% too narrow, by our tests.", "r²SCAN+rVV10 can choose the wrong magnetic order, or give one to a crystal that really has none."], "caution": "The crystal's structure or ground state is in some doubt; see the notes after the results.", "structure": {"cell": {"a": 9.247, "c": 25.455}, "sites": [["K", "3a", 0, 0, -0.0007], ["Gd", "3a", 0, 0, 0.2765], ["Nb", "9b", 0.0379, 0.1975, 0.8244], ["Nb", "9b", 0.1749, 0.7058, 0.3981], ["Cl", "9b", 0.0354, 0.2526, 0.2177], ["Cl", "9b", 0.0457, 0.2331, 0.6675], ["Cl", "9b", 0.0571, 0.2454, 0.4451], ["Cl", "9b", 0.1177, 0.7062, 0.0047], ["Cl", "9b", 0.145, 0.7228, 0.7772], ["Cl", "9b", 0.1456, 0.7117, 0.555]], "relaxed_in": "r²SCAN+rVV10", "starting_structure": "a calculated one from the Materials Project"}, "values": {"filled_shells": {"K 3p": {"electrons_per_atom": 6.0, "centre_eV": -14.26, "lower_mark_eV": -14.3, "upper_mark_eV": -14.2}, "Gd 5d": {"electrons_per_atom": 1.6, "centre_eV": null, "lower_mark_eV": null, "upper_mark_eV": -3.1}, "Gd 4f": {"electrons_per_atom": 7.1, "centre_eV": -5.59, "lower_mark_eV": -5.7, "upper_mark_eV": -5.3}, "Nb 4d": {"electrons_per_atom": 3.8, "centre_eV": -3.2, "lower_mark_eV": null, "upper_mark_eV": -0.9}, "Cl 3p": {"electrons_per_atom": 5.3, "centre_eV": -4.39, "lower_mark_eV": -6.0, "upper_mark_eV": -2.9}}, "shares_within_0.3_eV_of_the_valence_band_top_percent": {"Nb 4d": 61, "Cl 3p": 33, "the rest": 6}, "shares_within_0.3_eV_of_the_conduction_band_bottom_percent": {"Nb 4d": 81, "Cl 3p": 15, "Gd 4f": 1, "the rest": 3}, "shares_of_the_highest_filled_state_percent": {"Nb 4d": 61, "Cl 3p": 34, "the rest": 5}, "shares_of_the_lowest_empty_state_percent": {"Nb 4d": 79, "Cl 3p": 15, "the rest": 6}, "other_spins_edge_below_the_valence_band_top_eV": 0.0, "other_spins_edge_above_the_conduction_band_bottom_eV": 0.0, "top_and_bottom_have_opposite_spins": false}, "ground_state": {"method": "r²SCAN+rVV10", "program": "our DFT code", "energy_above_hull_meV_per_atom": 0, "magnetic_order": "ferromagnetic", "kind_of_order_is_decided_in_this_method": false}, "notes_on_the_results": {"notes": ["Part of Gd 5d lies far down, among the s bands, which pull its lower mark down to −16.0 eV, and can pull its centre too, which comes out at −5.93 eV, so neither is given as a value.", "Part of Nb 4d lies far down, among the s bands, which pull its lower mark down to −8.0 eV, so that isn't given as a value.", "The highest energy at which K 3p holds most of the states is −14.23 eV, and the next band begins 7.60 eV above that.", "The remaining notes are on the crystal's structure and ground state.", "The magnetic order is undecided, since the lowest states are too close to rank with confidence. The spins lie 9.2 Å or more apart and hardly couple, so they would be paramagnetic at all but the lowest temperatures."]}, "run_times": {"this_property": ["Our DFT code, r²SCAN+rVV10 single point with density of states (26 atoms, 4×4×4 k-mesh, 8×8×8 k-mesh for the density of states, spin-polarised): 8.0 min on 16 vCPUs (Intel Xeon)."]}}